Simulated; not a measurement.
{"formula": "V3C5O7NH6", "space_group": "P2_1", "property": "a calculation that gave no result", "of": {"calculation": "magnetocrystalline anisotropy", "settings": {"functional": "r2SCAN", "self-consistent": false}}, "method": {"name": "magnetocrystalline anisotropy, for the crystal as relaxed in r²SCAN+rVV10", "program": "dft"}, "notes": ["The remaining notes are on the crystal's structure and ground state.", "Without a U, the gap in r²SCAN+rVV10 of a compound with moments on an open d shell can be several times too narrow.", "r²SCAN+rVV10 can choose the wrong magnetic order, or give one to a crystal that really has none."], "structure": {"cell": {"a": 7.465, "b": 6.599, "c": 9.962, "beta": 98.46}, "sites": [["N", "2a", 0.1465, 0.015, 0.1833], ["H", "2a", 0.0889, 0.3075, 0.1193], ["H", "2a", 0.0837, 0.0377, 0.2686], ["H", "2a", 0.2382, 0.2602, 0.9092], ["H", "2a", 0.2103, 0.7216, 0.2467], ["H", "2a", 0.3748, 0.9212, 0.8724], ["H", "2a", 0.3632, 0.6489, 0.0436], ["V", "2a", 0.1377, 0.0503, 0.5628], ["V", "2a", 0.2716, 0.5442, 0.6395], ["V", "2a", 0.4627, 0.3283, 0.4404], ["C", "2a", 0.1511, 0.1669, 0.0944], ["C", "2a", 0.2339, 0.1375, 0.981], ["C", "2a", 0.2222, 0.8334, 0.169], ["C", "2a", 0.3109, 0.9495, 0.9617], ["C", "2a", 0.3057, 0.7965, 0.0569], ["O", "2a", 0.0115, 0.5438, 0.5872], ["O", "2a", 0.0268, 0.061, 0.6878], ["O", "2a", 0.2768, 0.8269, 0.579], ["O", "2a", 0.2762, 0.2708, 0.561], ["O", "2a", 0.3013, 0.5322, 0.8012], ["O", "2a", 0.3617, 0.4159, 0.2998], ["O", "2a", 0.5023, 0.542, 0.5716]], "relaxed_in": "r²SCAN+rVV10", "starting_structure": "a measured one from the Crystallography Open Database"}, "ground_state": {"method": "r²SCAN+rVV10", "program": "dft", "energy_above_hull_meV_per_atom": 144, "magnetic_order": "antiferromagnetic"}, "notes_on_the_results": {"notes": ["The anisotropy is not settled, since second variation couldn't be solved, and self-consistent runs alone aren't made for an order of so low a symmetry. The finest k-mesh has 12 points, with a smearing of 0.05 eV."]}, "run_times": {"this_calculation": ["r²SCAN single point with force-theorem magnetic anisotropy, stopped by an error (88 atoms, 12 k-points, spin-polarised): 9.6 min on 16 vCPUs (AMD EPYC).", "r²SCAN single point (88 atoms, 12 k-points, spin-polarised): 1.8 min on 16 vCPUs (AMD EPYC).", "pymatgen, Ewald sums of magnetic dipoles: 1 s on 4 vCPUs (AMD EPYC).", "Together these used 3.0 vCPU-hours."]}}